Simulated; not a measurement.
{"formula": "AuSn5As4", "space_group": "I4/mmm", "property": "orbital make-up of the electronic states", "method": {"name": "r²SCAN, with Löwdin's projections of the states", "program": "our DFT code", "known_error": "In our tests on 61 crystals, our DFT code and VASP agreed within 0.05 eV on a centre and 1 point on a share nine times in ten, but another choice of orbitals often changes a share by 10 to 60% of itself, and typically moves a centre by 0.1 eV, or by 0.3 for an early metal's d and 0.7 for a metal's p."}, "notes": ["Our DFT code projects the states on free atoms' orbitals, made orthogonal by Löwdin's method, and our own script averages over energy, so counts and shares are approximate.", "A shell's centre is the mean energy of the middle 80% of its filled states, over all its element's atoms, and its marks are the means around their 10% and 90% points. Its count includes its share of the bonds, so a formally empty shell has one too.", "Energies are from the Fermi level, and states are counted down to −12 eV, or −17 for Sn 5s, Sn 5p, As 4s and As 4p. A shell may have gaps between its marks, so its centre is a mean and needn't be a level. Weight in a distant band can pull a mark far out, and the centre too.", "Densities of states are of both spins, and are converged to about 5%, except beside narrow peaks and in dips. Those at the Fermi level are averaged over about 0.1 eV, so beside a steep edge they take in its tail.", "The rest of the states lies in shells that aren't named, such as most elements' outer s, or in no orbital, as between the atoms. Most metals' empty p shells aren't projected on, so their neighbours' counts and shares take in part of that weight.", "These states are calculated without spin–orbit coupling, which would split Au 5d and Sn 5p."], "structure": {"cell": {"a": 4.053, "c": 28.767}, "sites": [["Au", "2a", 0, 0, 0], ["Sn", "2b", 0, 0, 0.5], ["Sn", "4e", 0, 0, 0.0996], ["Sn", "4e", 0, 0, 0.3002], ["As", "4e", 0, 0, 0.1991], ["As", "4e", 0, 0, 0.3988]], "relaxed_in": "r²SCAN", "starting_structure": "a calculated one from the Alexandria database"}, "values": {"filled_shells": {"Au 5d": {"electrons_per_atom": 9.6, "centre_eV": -4.79, "lower_mark_eV": -5.8, "upper_mark_eV": -3.6}, "Sn 5s": {"electrons_per_atom": 1.6, "centre_eV": -6.77, "lower_mark_eV": -10.6, "upper_mark_eV": -1.6}, "Sn 5p": {"electrons_per_atom": 2.2, "centre_eV": null, "lower_mark_eV": null, "upper_mark_eV": -0.8}, "As 4s": {"electrons_per_atom": 1.7, "centre_eV": -10.8, "lower_mark_eV": -12.6, "upper_mark_eV": -5.1}, "As 4p": {"electrons_per_atom": 3.6, "centre_eV": -3.24, "lower_mark_eV": -7.5, "upper_mark_eV": -0.9}}, "states_at_the_fermi_level_per_eV_per_atom": 0.4, "mean_states_per_eV_per_atom_in_ranges_from_the_fermi_level": {"−1.5 to 0 eV": 0.43, "−0.3 to 0 eV": 0.4, "0 to 0.3 eV": 0.4, "0 to 1.5 eV": 0.36}, "shares_at_the_fermi_level_percent": {"Sn 5p": 38, "As 4p": 36, "Sn 5s": 16, "As 4s": 4, "Au 5d": 2, "the rest": 5}, "states_at_the_fermi_level_per_eV_per_atom_of_its_element": {"Au 5d": 0.071, "Sn 5s": 0.13, "Sn 5p": 0.31, "As 4s": 0.036, "As 4p": 0.36}}, "ground_state": {"method": "r²SCAN", "program": "our DFT code", "energy_above_hull_meV_per_atom": 37, "magnetic_order": "none"}, "notes_on_the_results": {"notes": ["Part of Sn 5p lies far down, among the s bands, which pull its lower mark down to −11.0 eV, and can pull its centre too, which comes out at −3.99 eV, so neither is given as a value.", "Within 1.5 eV of the Fermi level the density of states, per eV and atom and averaged over about 0.1 eV, is highest (0.54) at the lower end of that range. Within 1.5 eV of the Fermi level it is lowest (0.28) at +1.40 eV."]}, "run_times": {"this_property": ["Our DFT code, r²SCAN single point with density of states (10 atoms, 9×9×9 k-mesh, 16×16×16 k-mesh for the density of states): 34 s on 16 vCPUs (AMD EPYC)."]}}